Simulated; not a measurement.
{"formula": "Hf2N2S", "space_group": "P-3m1", "property": "point defect", "of": {"defect": "F on S's site"}, "method": {"name": "r²SCAN supercell at one k-point, searched from several starting structures in PBEsol, corrected for its size, and set against HSE06's band edges", "program": "VASP 6.6.1, with our DFT code for the band edges and the permittivity, and pydefect 0.10.1 for the correction"}, "notes": ["Charges from +1 to −1 were calculated, in a supercell of 60 atoms whose images lie 9.6 Å apart. There, at one mean-value k-point, away from Γ, VASP relaxed eleven defect structures with PBEsol, and then, with r²SCAN, the best at each charge that the defect held. A relaxation stops, often at its first step in the second functional, once it is predicted to gain under 4 meV more in the first or 8 meV in the second, and that gain is counted. One that runs out of steps may have up to 50 meV left. The size correction (after Kumagai and Oba) uses a static permittivity of 21 to 25 by axis.", "Only the nearest neighbours are listed, so longer bonds may be left out.", "The remaining notes are on the crystal's structure and ground state.", "A real form can lie above another if it is made at high pressure or temperature. DFT can also misrank two forms, as r²SCAN puts rutile above anatase, and hcp Co above bcc.", "The gap in r²SCAN is typically 20 to 30% too narrow, by our tests."], "caution": "Some of these results are doubtful; see the notes after them.", "values": {"host_band_gap_eV": 1.76, "stable_charges": [1, 0], "transition_levels": [{"charges": "+1/0", "above_valence_band_eV": 1.75, "below_conduction_band_eV": 0.01, "kind": "shallow donor"}], "formation_energy_with_fermi_level_at_valence_band_top_eV": {"+1": -0.46, "0": 1.29}, "formation_energy_with_fermi_level_in_mid_gap_eV": 0.43, "growth_for_these_energies": {"favours_the_defect": "most", "chemical_potentials_from_elements_at_0_K_eV": {"F": -4.71, "S": -2.23}, "in_equilibrium_with": ["solid HfN from OQMD", "solid HfNF (structure by analogy)"]}}, "structure": {"cell": {"a": 3.579, "c": 6.418}, "sites": [["Hf", "2d", "1/3", "2/3", 0.2966], ["N", "2d", "1/3", "2/3", 0.6342], ["S", "1a", 0, 0, 0]], "relaxed_in": "r²SCAN", "starting_structure": "a calculated one from the Materials Project"}, "ground_state": {"method": "r²SCAN", "program": "our DFT code", "energy_above_hull_meV_per_atom": 15, "magnetic_order": "none"}, "notes_on_the_results": {"notes": ["Aligned by the mean electrostatic potential, HSE06's valence-band top lies 0.36 eV below r²SCAN's, and its conduction-band bottom 0.21 eV above r²SCAN's, whose gap is 1.20 eV with the supercell's settings. These values leave out spin–orbit coupling, which hardly changes the ground state's gap. Unless it is said below, a deep level stays put while those edges move, so its depth changes by that edge's shift.", "The level (+1/0) is shallow: no deeper state of its electron was found by a search that began in PBEsol, and a hydrogen-like model with a calculated band mass of 0.44 free-electron masses binds it by roughly 0.012 eV.", "At a charge of +1, it has 4 Hf at 2.57 to 3.11 Å and 5 N at 2.74 to 3.10 Å, where S had 6 Hf at 2.81 Å and 6 N at 3.13 Å (of which 2 Hf are now 3.17 Å away and 1 N is now 3.43 Å away), and lies 0.4 Å off the site.", "At a charge of −1 the extra electrons spread widely from each of the search's usual starting structures that settled in PBEsol, whose conduction band lies too low. So four distorted starting structures were relaxed again at a k-point where that band lies 0.19 eV higher. None gave a settled structure with those electrons localised in the gap. A DX centre isn't ruled out.", "F₂ and N₂ are taken as no richer than at 1000 K and 1 bar, and all else is at 0 K. With the Fermi level less than 0.46 eV above the valence-band top its energy is below zero, so it would form until it had pushed the Fermi level back.", "The remaining notes are on the crystal's structure and ground state.", "The crystal lies 15 meV per atom above another structure of this formula, one built by analogy with a form of Zr₂N₂S, in space group P6_3/mmc."], "on_the_method": {"known_error": "Twenty donors' levels were 0.15 eV from measured ones on average, but the seven deeper than 0.1 eV were 0.4 off and the worst 1.4; formation energies were 0.5 eV off for Schottky and Frenkel pairs, nearly all in halides, and a like calculation of neutral oxygen vacancies was 0.8 eV off."}}, "run_times": {"this_property": ["Our DFT code, r²SCAN single point (5 atoms, 196 k-points): 5 s on 4 vCPUs (AMD EPYC).", "Our DFT code, HSE06 single point (5 atoms, 243 k-points): 13 s on 16 vCPUs (AMD EPYC).", "Our DFT code, r²SCAN single point with band energies (5 atoms, 320 k-points, bands at 4 k-points): 5 s on 4 vCPUs (AMD EPYC).", "Our DFT code, r²SCAN DFPT Γ-point phonons, permittivity and Born charges with their ground state (5 atoms, 243 k-points, further k-points of its own for the field's response): 32 s on 4 vCPUs (AMD EPYC).", "pydefect, finite-size charge corrections, 9 runs: 2 to 3 s each on 4 vCPUs (AMD EPYC), summing to 19 s.", "Its runs, timed or not, include those on the perfect crystal, and any on an element, but not those behind its hull of competing phases."]}}